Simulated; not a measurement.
{"formula": "HfAl2", "space_group": "P6_3/mmc", "property": "relaxed structure and ground state", "method": {"name": "revPBE+D3", "program": "dft", "in_general": "The crystal is relaxed with density functional theory in a plane-wave PAW code, using revPBE+D3, with spin. That is revPBE, a GGA functional, with the D3(BJ) correction for dispersion forces. DFT starts from a learned potential's guess (PET-MAD or PET-OMat) where that lies near the starting structure, and from the starting structure too where the guess goes far. A few collinear magnetic orders are tried wherever a moment survives, and the relaxation keeps the starting symmetry unless such an order lowers it. All this is at 0 K, for perfectly ordered crystals, without zero-point energy, spin–orbit coupling or a Hubbard U."}, "structure": {"cell": {"a": 5.181, "c": 8.563}, "sites": [["Hf", "4f", "1/3", "2/3", 0.0642], ["Al", "2a", 0, 0, 0], ["Al", "6h", 0.8292, 0.6584, 0.25]], "relaxed_in": "revPBE+D3", "starting_structure": "a calculated one from the Materials Project", "before_relaxation": {"space_group": "P6_3/mmc", "cell": {"a": 5.221, "c": 8.656}, "sites": [["Hf", "4f", "1/3", "2/3", 0.0648], ["Al", "2a", 0, 0, 0], ["Al", "6h", 0.8293, 0.6586, 0.25]]}}, "values": {"volume_Å3_per_atom": 16.59, "density_g_per_cm3": 7.76, "formation_energy_eV_per_atom": -0.482, "band_gap_eV": 0.0, "magnetic_order": "none"}, "notes_on_the_results": {"notes": ["Relaxed HfAl₂: space group P6_3/mmc, 12 atoms in the primitive cell, 16.59 Å³ per atom, 7.76 g/cm³", "Neighbours: Hf has 12 Al (9 at 3.04 and 3 at 3.06 Å) and 4 Hf (1 at 3.18 and 3 at 3.19 Å). Al1 has 6 Al at 2.63 Å and 6 Hf at 3.04 Å [icosahedron]. Al2 has 6 Al (2 at 2.53, 2 at 2.63 and 2 at 2.65 Å) and 6 Hf (4 at 3.04 and 2 at 3.06 Å) [icosahedron].", "Formation energy: −0.482 eV per atom, from hcp Hf (space group P6_3/mmc) and fcc Al (space group Fm-3m).", "Magnetism: no moments. No lower state came from starting with parallel spins.", "Band gap (revPBE+D3): none, so it is a metal. The density of states at the Fermi level, averaged over about 0.1 eV, is 0.32 per eV per atom."]}, "run_times": {"this_calculation": ["revPBE+D3 single point, 5 runs (12 atoms): from 9 s (196 k-points, light settings) to 24 s (196 k-points, spin-polarised, light settings) on 4 vCPUs, summing to 83 s.", "revPBE+D3 relaxation (12 atoms, 245 k-points, 5 steps): 15 s on 4 vCPUs (AMD EPYC).", "revPBE+D3 single point with band energies, 2 runs (12 atoms, 320 k-points): 14 s (bands at 28 k-points) and 29 s (bands at 125 k-points) on 4 vCPUs (AMD EPYC).", "revPBE+D3 single point with band energies (12 atoms, 320 k-points, bands at 317 k-points): 7 s on 16 vCPUs (AMD EPYC).", "s-dftd3, D3 dispersion energies at several volumes (12 atoms): 1 s on 4 vCPUs (AMD EPYC).", "Together these used 11 vCPU-minutes."]}}